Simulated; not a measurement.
{"formula": "Tb3OsO7", "space_group": "Cmcm", "property": "effective masses", "method": {"name": "r²SCAN without spin–orbit coupling or phonons, as the bare bands' conductivity masses, averaged over each edge's carriers at 300 K", "program": "Our DFT code and BoltzTraP2 26.3.1", "known_error": "We have no test on magnets or on bands as narrow as its holes', whose masses depend strongly on the functional, and whose real carriers often hop as small polarons."}, "notes": ["A carrier's mass is the harmonic mean over directions.", "The distance to the next band is the least at one k-point, among the states within 0.1 eV of the edge.", "The masses are averaged over magnetic domains.", "Spin–orbit coupling on its heavy atoms can change the masses markedly.", "Real 4f levels, which are left out, can lie within the gap, and then take the place of a band edge.", "The moments are held in their order, which a real crystal may have lost at 300 K. Another order, even of nearly the same energy, can halve or double a heavy mass.", "The remaining notes are on the crystal's structure and ground state.", "Tb is calculated as trivalent, with its 4f electrons held in the core, so their moment and levels are left out. Its PAW file is pslibrary's, regenerated with an added f projector that was set by agreement with VASP.", "Tb's filled 4f level can really lie above the anions' bands, and narrow the gap greatly.", "With spin–orbit coupling a gap in r²SCAN is usually too narrow, so it needn't be nearer the real one than the gap without.", "The ground state's values with spin–orbit coupling are our DFT code's without it, plus the changes that VASP finds in r²SCAN, since our DFT code can't add it with our PAW files that hold 4f electrons in the core.", "The magnetic orders were compared without spin–orbit coupling, which is strong on Os, and can change which is lowest.", "r²SCAN can choose the wrong magnetic order, or give one to a crystal that really has none."], "caution": "Some of these results are doubtful; see the notes after them.", "structure": {"cell": {"a": 10.518, "b": 7.318, "c": 7.378}, "sites": [["Tb", "4a", 0, 0, 0], ["Tb", "8g", 0.2268, 0.2943, 0.25], ["Os", "4b", 0, 0.5, 0], ["O", "4c", 0, 0.4207, 0.25], ["O", "8g", 0.1329, 0.023, 0.25], ["O", "16h", 0.1274, 0.308, 0.5358]], "relaxed_in": "r²SCAN", "starting_structure": "a calculated one from the Materials Project"}, "values": {"electron_mass_mₑ": 1.6, "electron_masses_by_direction_mₑ": {"along c": 0.62, "along a": 6.4, "along b": 13}, "electron_density_of_states_mass_mₑ": 3.4, "effective_density_of_conduction_states_at_300_K_per_cm3": 1.6e+20, "distance_to_the_next_conduction_band_of_its_spin_eV": 0.0, "hole_mass_mₑ": 10, "hole_masses_by_direction_mₑ": {"along b": 5.5, "along a": 11, "along c": 43}, "hole_density_of_states_mass_mₑ": 12, "effective_density_of_valence_states_at_300_K_per_cm3": 1.1e+21, "distance_to_the_next_valence_band_of_its_spin_eV": 0.0}, "ground_state": {"method": "r²SCAN", "program": "our DFT code", "energy_above_hull_meV_per_atom": 0, "magnetic_order_without_4f_moments": "antiferromagnetic"}, "notes_on_the_results": {"notes": ["Two bands of one spin meet at the valence top.", "The gap of these bands, 1.28 eV, is well under HSE06's, 2.51, so their edges may be other states than the real ones, or have other shapes.", "The magnetic cell is twice as large as the crystal's primitive cell. That folds the bands, so the next band can be the same one, brought from another wavevector.", "The remaining notes are on the crystal's structure and ground state.", "The ground state's band edges weren't searched for again with spin–orbit coupling, so its gap with that may be too wide.", "Without a U, the gap in r²SCAN of a compound with moments on an open d shell can be several times too narrow."]}, "run_times": {"this_property": ["Our DFT code, r²SCAN single point with band energies, 8 runs (44 atoms, 75 k-points, spin-polarised): from 38 s (bands at 1 k-point) to 3.2 min (bands at 255 k-points) on 16 vCPUs (AMD EPYC), summing to 16 min.", "BoltzTraP2, band interpolation and Boltzmann transport (44 atoms, 24 bands, 512 irreducible k-points): 7 s on 4 vCPUs (AMD EPYC).", "Together these used 4.3 vCPU-hours."]}}